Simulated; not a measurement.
{"formula": "KGaH3BP2O10", "space_group": "C2/c", "property": "electric field gradients and quadrupole couplings", "method": {"name": "r²SCAN", "program": "dft", "known_error": "In our tests on 74 crystals, 83 quadrupole couplings of various elements lay typically 10% from the measured ones, and within 25% four times in five, though small ones can be far off."}, "notes": ["The gradients are for atoms at rest. Vzz is the tensor's principal value of largest size. A coupling is the size of eQVzz/h, for the isotope's tabulated quadrupole moment Q (Stone, IAEA, INDC(NDS)-0833, 2021). A site's number counts its element's sites in the structure's order.", "Our tests had no ²H. Where water or a CH₃, NH₃ or NH₄ group turns, a measured coupling is an average, and can be far smaller.", "The remaining notes are on the crystal's structure and ground state.", "The gap in r²SCAN is typically 20 to 30% too narrow, by our tests."], "values": {"sites": {"K": {"Vzz_1e21_V_per_m2": 1.03, "asymmetry": 0.05, "isotope": "39K", "quadrupole_coupling_size_MHz": 1.5, "highest_NQR_line_MHz": 0.748}, "Ga": {"Vzz_1e21_V_per_m2": 3.08, "asymmetry": 0.39, "Vzz_axis": "towards a neighbouring O", "isotope": "69Ga", "quadrupole_coupling_size_MHz": 12.8, "highest_NQR_line_MHz": 6.54}, "H1": {"Vzz_1e21_V_per_m2": 0.45, "asymmetry": 0.65, "isotope": "2H", "quadrupole_coupling_size_MHz": 0.031, "highest_NQR_line_MHz": 0.028}, "H2": {"Vzz_1e21_V_per_m2": 3.84, "asymmetry": 0.13, "isotope": "2H", "quadrupole_coupling_size_MHz": 0.266, "highest_NQR_line_MHz": 0.208}, "B": {"Vzz_1e21_V_per_m2": -0.196, "asymmetry": 0.45, "isotope": "11B", "quadrupole_coupling_size_MHz": 0.192, "highest_NQR_line_MHz": 0.099}, "P": {"Vzz_1e21_V_per_m2": 3.11, "asymmetry": 0.37}, "O1": {"Vzz_1e21_V_per_m2": -14.5, "asymmetry": 0.64, "isotope": "17O", "quadrupole_coupling_size_MHz": 8.95, "highest_NQR_line_MHz": 2.51}, "O2": {"Vzz_1e21_V_per_m2": 12.4, "asymmetry": 0.35, "isotope": "17O", "quadrupole_coupling_size_MHz": 7.68, "highest_NQR_line_MHz": 2.25}, "O3": {"Vzz_1e21_V_per_m2": 10.0, "asymmetry": 0.53, "isotope": "17O", "quadrupole_coupling_size_MHz": 6.22, "highest_NQR_line_MHz": 1.78}, "O4": {"Vzz_1e21_V_per_m2": 9.19, "asymmetry": 0.72, "isotope": "17O", "quadrupole_coupling_size_MHz": 5.69, "highest_NQR_line_MHz": 1.58}, "O5": {"Vzz_1e21_V_per_m2": 10.3, "asymmetry": 0.36, "isotope": "17O", "quadrupole_coupling_size_MHz": 6.39, "highest_NQR_line_MHz": 1.87}}}, "structure": {"cell": {"a": 10.845, "b": 8.169, "c": 9.292, "beta": 116.41}, "sites": [["K", "4e", 0, 0.1313, 0.25], ["Ga", "4c", 0.25, 0.25, 0], ["H", "4d", 0.25, 0.25, 0.5], ["H", "8f", -0.0055, 0.3064, 0.9235], ["B", "4e", 0, 0.5432, 0.25], ["P", "8f", 0.2356, 0.0659, 0.6862], ["O", "8f", 0.063, 0.3559, 0.8966], ["O", "8f", 0.1044, 0.4357, 0.2424], ["O", "8f", 0.1778, 0.0987, 0.1053], ["O", "8f", 0.1812, 0.2085, 0.5651], ["O", "8f", 0.1938, 0.0948, 0.82]], "relaxed_in": "r²SCAN", "starting_structure": "a measured one from the Crystallography Open Database"}, "ground_state": {"method": "r²SCAN", "program": "dft", "energy_above_hull_meV_per_atom": 0, "magnetic_order": "none"}, "notes_on_the_results": {"notes": ["By Löwdin's projections, Ga's p orbital along the axis of Vzz holds 0.40 electrons, and the two across it 0.42 each on average. These counts move charge from anions to cations, so they compare only between sites with like neighbours, and to about 0.03 electron. In our tests an imbalance of under 0.2 electron followed the gradient poorly."]}, "run_times": {"this_property": ["r²SCAN single point with electric field gradients (36 atoms, 120 k-points): 12 s on 16 vCPUs (AMD EPYC).", "r²SCAN single point (36 atoms, 120 k-points): 18 s on 16 vCPUs (AMD EPYC).", "Together these used 8.0 vCPU-minutes."]}}